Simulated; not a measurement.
{"formula": "FrCoPO4", "space_group": "Pna2_1", "property": "Bader charges", "method": {"name": "r²SCAN+U (U = 2.3 eV on Co), with Bader's analysis of the density", "program": "our DFT code", "known_error": "In our tests on over 100 crystals, our DFT code's and VASP's mean charges of an element differed by 0.01 e in the median, and by about 0.3 e at most, in perchlorates, where our DFT code's match a calculation with all the electrons."}, "notes": ["A Bader charge is not an oxidation state: in a salt it's usually smaller, and in an alloy it also counts how the atoms share the space.", "Our own script averages the atoms' charges, and gives any maximum of the density on a bond between two like atoms of a non-metal or metalloid to those atoms.", "The values leave out spin–orbit coupling.", "The remaining notes are on the crystal's structure and ground state.", "Nearly all the compounds of Fr from which the hull is built are copies of like elements' compounds, so a missing competing phase is likelier than usual.", "In our tests on oxides, the gap in r²SCAN with a U missed measured ones by 0.5 eV on average, and was about as often too wide as too narrow.", "r²SCAN+U can choose the wrong magnetic order, or give one to a crystal that really has none."], "structure": {"cell": {"a": 9.535, "b": 9.413, "c": 5.469}, "sites": [["Fr", "4a", 0.0034, 0.2001, 0], ["Co", "4a", 0.1708, 0.5838, 0.0065], ["P", "4a", 0.1911, 0.4108, 0.5068], ["O", "4a", 0.0318, 0.3907, 0.5106], ["O", "4a", 0.2383, 0.7735, 0.0957], ["O", "4a", 0.235, 0.5336, 0.6782], ["O", "4a", 0.2416, 0.4456, 0.2449]], "relaxed_in": "r²SCAN+U (U = 2.3 eV on Co)", "starting_structure": "a guess, made by putting other elements into another crystal's structure, with its cell estimated from like compounds, by learned potentials and a fit to DFT's volumes"}, "values": {"mean_charges_e": {"Fr": 0.91, "Co": 1.43, "P": 3.88, "O": -1.56}, "mean_basin_volumes_Å3": {"Fr": 40.1, "Co": 11.6, "P": 2.8, "O": 16.7}}, "ground_state": {"method": "r²SCAN+U", "program": "our DFT code", "energy_above_hull_meV_per_atom": 0, "magnetic_order": "antiferromagnetic"}, "run_times": {"this_property": ["Our DFT code, r²SCAN+U single point with Bader charges (28 atoms, 90 k-points, spin-polarised): 4.6 min on 16 vCPUs (Intel Xeon)."]}}